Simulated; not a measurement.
{"formula": "NbOTe4Cl4", "space_group": "P-1", "property": "Bader charges", "method": {"name": "r²SCAN+rVV10, with Bader's analysis of the density", "program": "our DFT code", "known_error": "In our tests on over 100 crystals, our DFT code's and VASP's mean charges of an element differed by 0.01 e in the median, and by about 0.3 e at most, in perchlorates, where our DFT code's match a calculation with all the electrons."}, "notes": ["Sites are numbered by element in the order of the structure's list, and are given only where an element's atoms differ by 0.05 e or more.", "A Bader charge is not an oxidation state: in a salt it's usually smaller, and in an alloy it also counts how the atoms share the space.", "Our own script averages the atoms' charges, and gives any maximum of the density on a bond between two like atoms of a non-metal or metalloid to those atoms.", "The values leave out spin–orbit coupling."], "caution": "The crystal's structure or ground state is in some doubt; see the notes after the results.", "structure": {"cell": {"a": 7.804, "b": 12.143, "c": 12.643, "alpha": 80.82, "beta": 82.1, "gamma": 79.49}, "sites": [["Nb", "2i", 0.0582, 0.2622, 0.2736], ["Nb", "2i", 0.4409, 0.7364, 0.7305], ["O", "2i", 0.1701, 0.727, 0.7287], ["O", "2i", 0.3356, 0.2522, 0.2711], ["Te", "2i", 0.0796, 0.7494, 0.0775], ["Te", "2i", 0.2156, 0.7686, 0.3869], ["Te", "2i", 0.2352, 0.3437, 0.8782], ["Te", "2i", 0.2294, 0.1517, 0.6453], ["Te", "2i", 0.252, 0.6233, 0.2396], ["Te", "2i", 0.2705, 0.3631, 0.6537], ["Te", "2i", 0.4315, 0.9286, 0.2789], ["Te", "2i", 0.4819, 0.142, 0.9191], ["Cl", "2i", 0.0397, 0.3754, 0.4129], ["Cl", "2i", 0.0812, 0.4238, 0.1363], ["Cl", "2i", 0.086, 0.0941, 0.3993], ["Cl", "2i", 0.1462, 0.1437, 0.1304], ["Cl", "2i", 0.3236, 0.878, 0.8464], ["Cl", "2i", 0.3896, 0.8854, 0.581], ["Cl", "2i", 0.433, 0.5947, 0.8824], ["Cl", "2i", 0.4914, 0.5984, 0.6088]], "relaxed_in": "r²SCAN+rVV10", "starting_structure": "a measured one from the Crystallography Open Database"}, "values": {"mean_charges_e": {"Nb": 2.6, "O": -1.05, "Te": 0.22, "Cl": -0.6}, "charges_of_unlike_sites_e": {"Te1": 0.18, "Te2": 0.15, "Te3": 0.34, "Te4": 0.22, "Te5": 0.18, "Te6": 0.21, "Te7": 0.34, "Te8": 0.12}, "mean_basin_volumes_Å3": {"Nb": 10.3, "O": 14.7, "Te": 35.2, "Cl": 30.0}}, "ground_state": {"method": "r²SCAN+rVV10", "program": "our DFT code", "energy_above_hull_meV_per_atom": 4, "magnetic_order": "none"}, "notes_on_the_results": {"notes": ["The remaining notes are on the crystal's structure and ground state.", "At its size, the gap in r²SCAN+rVV10 is typically 20 to 40% too narrow, by our tests, and can be under half the real one."]}, "run_times": {"this_property": ["Our DFT code, r²SCAN+rVV10 single point with Bader charges (40 atoms, 40 k-points): 63 s on 16 vCPUs (AMD EPYC)."]}}